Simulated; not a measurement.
{"formula": "RaInSb", "space_group": "Pnma", "property": "optical response and colour of a metal", "method": {"name": "r²SCAN+rVV10", "program": "dft", "known_error": "In our tests on 21 metals, its reflectance near 633 nm missed the measured one by 4 percentage points in the median, but by 19 to 28 in copper, TiN and AuAl₂, and in an earlier test by 38 in VN."}, "notes": ["The spectrum is that of independent particles, without local fields or spin–orbit coupling. The free electrons' damping isn't calculated, but taken as 0.1 eV. The transitions between bands are smeared by 0.1 eV, and their lifetimes, which would smooth peaks and dips, are left out.", "A reflectance is a flat surface's at normal incidence, and the colour is that of its mirror reflection in daylight. They and ε are means over polarisations. The film is free-standing and has that mean ε, and the sunlight is AM1.5G. The sphere is far smaller than the wavelength, and a value for a range is a mean over photon energy.", "The remaining notes are on the crystal's structure and ground state.", "Nearly all the compounds of Ra from which the hull is built are copies of like elements' compounds, so a missing competing phase is likelier than usual."], "caution": "Some of these results are doubtful; see the notes after them.", "structure": {"cell": {"a": 8.495, "b": 5.353, "c": 10.147}, "sites": [["Ra", "4c", 0.1305, 0.25, 0.1645], ["In", "4c", 0.4925, 0.25, 0.9317], ["Sb", "4c", 0.1601, 0.25, 0.8207]], "relaxed_in": "r²SCAN+rVV10", "starting_structure": "a guess, made by putting other elements into another crystal's structure, with its cell estimated from like compounds, by learned potentials and a fit to DFT's volumes"}, "values": {"unscreened_plasma_energy_of_free_electrons_eV": null, "polarisation_of_plasmon_and_onset": "none, as they are those of the mean ε", "lowest_plasmon_eV": null, "interband_onset_eV": null, "reflectance_percent": {"450 nm": 43, "550 nm": 47, "633 nm": 43, "650 nm": 43}, "permittivity_at_633_nm": {"ε1": 12, "ε2": 16}, "interband_ε2": {"0.5 eV": 17, "0.75 eV": 10, "1 eV": 5.6, "1.25 eV": 7.4, "1.5 eV": 9.7, "2 eV": 16, "3 eV": 13, "5 eV": 6.1}, "colour_CIELAB": {"L*": 73, "a*": -3, "b*": 2, "C*": 4}, "sunlight_absorbed_by_an_opaque_piece_percent": 57, "daylight_through_a_10_nm_film_percent": 26, "width_of_hyperbolic_range_eV": 0.0, "absorption_of_a_small_sphere_in_water_um2_per_um3": {"400 to 700 nm": 12, "700 to 1350 nm": 4.2}, "mean_interband_ε2_from_800_to_2500_nm": 9.3}, "ground_state": {"method": "r²SCAN+rVV10", "program": "dft", "energy_above_hull_meV_per_atom": 7, "magnetic_order": "none"}, "notes_on_the_results": {"notes": ["In this method it is a semimetal, whose few free carriers depend on how the Fermi level is smeared. Their plasma energy comes out about 1.0 eV (0.6 along a, 1.4 along b and 0.8 along c), which is too rough to count as a value, and the plasmon gets none either.", "Up to 8 eV, the mean ε₂ of the transitions between bands has a local peak of 18 at 2.2 eV. It is already over 1 at 0.3 eV, the lowest energy that is looked at, so no onset is given.", "At 633 nm, by axis, ε is 13 + 24i along a, 10 + 7.5i along b and 13 + 16i along c. Depending on the polarisation, it reflects 52% along a, 34% along b and 45% along c, a contrast of 18 points.", "The absorption of a small sphere of it in water has no strong, clear peak between 0.5 and 5 eV, but rises to 90 μm² per μm³ by 5 eV. The sphere's plasmon needs ε₁ near −3.5 and a small ε₂.", "From 2.49 eV to 4.18 eV, ε₁ is negative for one polarisation and positive for another, and that is the widest of several such stretches. But to count as hyperbolic it has to be larger in size than ε₂ in both, and no such range is 0.05 eV wide. Within that stretch it comes nearest at 3.20 eV, where ε is −3.0 + 11i along a, 3.7 + 9.7i along b and 2.0 + 18i along c."]}, "run_times": {"this_property": ["r²SCAN+rVV10 single point with independent-particle optics (12 atoms, 144 k-points, 141 empty bands, k·p interpolation between the k-points): 72 min on 16 vCPUs (Intel Xeon)."]}}